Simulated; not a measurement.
{"formula": "Zn2CrTa2O8", "space_group": "P-1", "property": "Bader charges", "method": {"name": "r²SCAN+U (U = 1 eV on Cr), with Bader's analysis of the density", "program": "our DFT code", "known_error": "In our tests on over 100 crystals, our DFT code's and VASP's mean charges of an element differed by 0.01 e in the median, and by about 0.3 e at most, in perchlorates, where our DFT code's match a calculation with all the electrons."}, "notes": ["Sites are numbered by element in the order of the structure's list, and are given only where an element's atoms differ by 0.05 e or more.", "A Bader charge is not an oxidation state: in a salt it's usually smaller, and in an alloy it also counts how the atoms share the space.", "Our own script averages the atoms' charges, and gives any maximum of the density on a bond between two like atoms of a non-metal or metalloid to those atoms.", "The values leave out spin–orbit coupling.", "The remaining notes are on the crystal's structure and ground state.", "In our tests on oxides, the gap in r²SCAN with a U missed measured ones by 0.5 eV on average, and was about as often too wide as too narrow.", "r²SCAN+U can choose the wrong magnetic order, or give one to a crystal that really has none."], "values": {"mean_charges_e": {"Zn": 1.36, "Cr": 1.58, "Ta": 2.98, "O": -1.28}, "charges_of_unlike_sites_e": {"O1": -1.29, "O2": -1.33, "O3": -1.23, "O4": -1.29, "O5": -1.29, "O6": -1.25, "O7": -1.33, "O8": -1.26}, "mean_basin_volumes_Å3": {"Zn": 9.4, "Cr": 10.1, "Ta": 9.3, "O": 12.7}}, "structure": {"cell": {"a": 5.205, "b": 5.946, "c": 9.985, "alpha": 104.79, "beta": 90.94, "gamma": 91.24}, "sites": [["Zn", "2i", 0.2379, 0.0677, 0.4398], ["Zn", "2i", 0.2652, 0.6269, 0.5581], ["Cr", "2i", 0.248, 0.8578, 0.0029], ["Ta", "2i", 0.2292, 0.4708, 0.234], ["Ta", "2i", 0.2666, 0.2133, 0.7645], ["O", "2i", 0.0671, 0.7085, 0.1455], ["O", "2i", 0.067, 0.4137, 0.6388], ["O", "2i", 0.0687, 0.2149, 0.1204], ["O", "2i", 0.1347, 0.9452, 0.6128], ["O", "2i", 0.3624, 0.3454, 0.3869], ["O", "2i", 0.414, 0.052, 0.882], ["O", "2i", 0.4365, 0.7923, 0.3644], ["O", "2i", 0.4427, 0.5153, 0.8539]], "relaxed_in": "r²SCAN+U (U = 1 eV on Cr)", "starting_structure": "a calculated one from the Materials Project"}, "ground_state": {"method": "r²SCAN+U", "program": "our DFT code", "energy_above_hull_meV_per_atom": 73, "magnetic_order": "antiferromagnetic"}, "run_times": {"this_property": ["Our DFT code, r²SCAN+U single point with Bader charges (26 atoms, 140 k-points, spin-polarised): 2.0 min on 16 vCPUs (AMD EPYC)."]}}